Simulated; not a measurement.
{"material": "amorphous Ta₀.₉Zn₀.₁O₂.₃₅ on 4H-SiC", "family": "amorphous insulators on GaN and silicon carbide", "design": {"channel": "4H-SiC", "host": "Ta", "guest": "Zn", "share": 0.1, "nitrogen": 0}, "what": "one cell of amorphous Ta₀.₉Zn₀.₁O₂.₃₅", "formula": "Ta26Zn3O68", "method": "Quenched from the melt with the learned potential PET-MAD, which also gave the vibrations, and relaxed with its cell in r²SCAN (our DFT code). The gap with vibrations is from one snapshot, so its difference from the gap at rest is noisy. A gap is at Γ. It passes over one filled level for every 20 anions, and up to as many empty ones that are spread over fewer than ten atoms. The optical permittivity is from r²SCAN in VASP.", "check_against_measurements": {"summary": "Barriers for holes were compared with 18 photoemission values from three groups, mostly of simple oxides on GaN. A change of insulator within one group's values was 0.63 eV off, against 1.03 eV for predicting no change, but among the metal oxides alone it was hardly better than predicting no change. Barriers for electrons failed the same check (1.6 eV off, no better than no change), and oxynitrides, the interface's own dipole and the other properties are unchecked.", "properties": {"barrier for holes": {"bar": "missed, with an error in a change of 0.63 eV, where 0.5 was allowed and predicting no change gives 1.03", "least_change_taken_as_resolved": "0.65 eV"}}, "failed": {"barrier for electrons": "an error in a change of 1.63 eV, against a bar of 0.50 and 1.60 for predicting no change"}}, "known_limit": "Against 12 measured cases on GaN and SiC, ten of this method's conduction edges were within about 0.8 eV, as often high as low. MgO's was about 3 eV too low, and that of an oxide of Al and Ti 1.5 eV too high. So a change in the barrier for electrons between insulators was no better than predicting none.", "caveats": ["By our own rule, a cell is partly crystallised if its cations' strongest Bragg peak is over half a perfect crystal's. Glassy ones have 0.15 to 0.4 of it, and some lie between.", "The hybrid's gaps of these glasses can miss those of real films by about 2 eV either way. Silica's is 9.9 eV against a measured 8.9 (Afanas'ev and Stesmans, 2000), and MgO's barriers on GaN are 2.3 eV for holes and 0.1 for electrons, against a measured 1.2 and 2.8 (Supardan and colleagues, 2019)."], "quench_ps": 14.1, "partly_crystallised": false, "density_g_cm3": 6.854, "optical_permittivity_zz": 3.952, "gap_ev": {"r2scan": 3.866, "hse06": 4.939, "dielectric_dependent_pbe0": 5.735, "dielectric_dependent_pbe0_with_vibrations": 5.468}, "cations": {"Ta": {"anions_around": 5.462, "median_bond_angstrom": 1.933}, "Zn": {"anions_around": 4.333, "median_bond_angstrom": 2.017}}, "largest_force_left_ev_angstrom": 0.064, "structure_from_learned_potential": {"lattice_angstrom": [[11.277, 0.0, 0.0], [0.0, 11.277, 0.0], [0.0, 0.0, 11.277]], "sites_fractional": [["O", 0.2797, 0.5518, 0.5067], ["Ta", 0.0265, 0.3622, 0.7566], ["O", 0.4637, 0.033, 0.9936], ["O", 0.6997, 0.4325, 0.7404], ["Ta", 0.1317, 0.0496, 0.7612], ["O", 0.0102, 0.4492, 0.8966], ["O", 0.3166, 0.0756, 0.4039], ["O", 0.5432, 0.1512, 0.526], ["O", 0.5045, 0.3315, 0.4142], ["O", 0.4673, 0.683, 0.5138], ["O", 0.5834, 0.9751, 0.2899], ["O", 0.0902, 0.6594, 0.6195], ["O", 0.938, 0.7284, 0.4037], ["O", 0.3442, 0.6265, 0.2931], ["Ta", 0.3071, 0.7178, 0.4319], ["Ta", 0.2229, 0.28, 0.1426], ["O", 0.0287, 0.0009, 0.9352], ["O", 0.1906, 0.0775, 0.6122], ["Ta", 0.4187, 0.1595, 0.9052], ["O", 0.0053, 0.6046, 0.1172], ["O", 0.0147, 0.494, 0.3958], ["O", 0.7123, 0.9858, 0.7558], ["Ta", 0.723, 0.2853, 0.8515], ["Ta", 0.4105, 0.0, 0.2915], ["Ta", 0.1723, 0.1597, 0.4539], ["O", 0.5994, 0.8649, 0.0227], ["O", 0.4533, 0.1032, 0.7506], ["O", 0.8587, 0.649, 0.6523], ["O", 0.8139, 0.5218, 0.484], ["O", 0.7536, 0.3915, 0.9785], ["O", 0.6774, 0.7363, 0.4023], ["O", 0.6086, 0.6754, 0.6999], ["Zn", 0.5636, 0.5958, 0.4], ["Ta", 0.5942, 0.3106, 0.5665], ["O", 0.8675, 0.9408, 0.3487], ["O", 0.7538, 0.2983, 0.5039], ["Ta", 0.0276, 0.8786, 0.3315], ["O", 0.4424, 0.819, 0.841], ["O", 0.7101, 0.6276, 0.0107], ["Ta", 0.4954, 0.3202, 0.2542], ["O", 0.7739, 0.8004, 0.1979], ["O", 0.2502, 0.0623, 0.8867], ["O", 0.9597, 0.0297, 0.7236], ["O", 0.639, 0.3194, 0.1735], ["O", 0.7891, 0.5259, 0.2116], ["Ta", 0.7068, 0.8994, 0.3749], ["O", 0.3206, 0.2646, 0.9988], ["O", 0.3392, 0.6368, 0.747], ["O", 0.6874, 0.9693, 0.5189], ["O", 0.186, 0.2455, 0.3047], ["Ta", 0.4012, 0.5723, 0.1418], ["Ta", 0.7364, 0.7851, 0.0399], ["Zn", 0.8041, 0.66, 0.3077], ["O", 0.8763, 0.2913, 0.7723], ["O", 0.162, 0.1262, 0.1076], ["O", 0.983, 0.4343, 0.6082], ["O", 0.4374, 0.727, 0.0935], ["Ta", 0.3009, 0.4272, 0.6115], ["Ta", 0.1882, 0.7186, 0.7369], ["O", 0.0152, 0.2251, 0.4892], ["Ta", 0.1004, 0.5471, 0.0024], ["O", 0.262, 0.5577, 0.0483], ["Ta", 0.4196, 0.8636, 0.9955], ["Ta", 0.4552, 0.7481, 0.6723], ["O", 0.392, 0.8509, 0.3697], ["Ta", 0.9069, 0.3482, 0.4499], ["Ta", 0.1527, 0.9744, 0.0407], ["O", 0.1032, 0.2192, 0.7842], ["Ta", 0.8507, 0.0044, 0.8446], ["Ta", 0.7152, 0.561, 0.6405], ["Ta", 0.6736, 0.4754, 0.1002], ["O", 0.247, 0.2962, 0.5313], ["O", 0.291, 0.7861, 0.5967], ["O", 0.5614, 0.2498, 0.9106], ["O", 0.9011, 0.3232, 0.2923], ["Ta", 0.9655, 0.6043, 0.5181], ["O", 0.1156, 0.6619, 0.8793], ["O", 0.4525, 0.3711, 0.6567], ["Zn", 0.9631, 0.4657, 0.2199], ["O", 0.842, 0.8587, 0.9313], ["O", 0.6543, 0.2111, 0.7028], ["O", 0.1553, 0.7752, 0.3837], ["O", 0.3509, 0.395, 0.1981], ["Ta", 0.5839, 0.0452, 0.6504], ["O", 0.0897, 0.0114, 0.3968], ["O", 0.1495, 0.8764, 0.7572], ["O", 0.4952, 0.905, 0.6309], ["O", 0.5149, 0.4969, 0.0377], ["O", 0.0645, 0.8972, 0.1692], ["O", 0.4363, 0.1692, 0.2254], ["O", 0.6062, 0.4897, 0.5307], ["O", 0.1064, 0.3882, 0.1045], ["O", 0.1912, 0.4377, 0.7332], ["O", 0.2483, 0.8474, 0.982], ["O", 0.3298, 0.9542, 0.1557], ["O", 0.5463, 0.5186, 0.2493], ["O", 0.7923, 0.1401, 0.9198]]}, "structure_after_r2scan": {"lattice_angstrom": [[11.362, 0.131, 0.257], [0.131, 11.38, -0.033], [0.257, -0.033, 11.229]], "sites_fractional": [["O", 0.2834, 0.55, 0.5123], ["Ta", 0.0237, 0.368, 0.7582], ["O", 0.4568, 0.0325, 0.9753], ["O", 0.6855, 0.4291, 0.7278], ["Ta", 0.1197, 0.0522, 0.7588], ["O", 0.0108, 0.451, 0.9032], ["O", 0.3244, 0.0711, 0.4057], ["O", 0.5581, 0.1498, 0.5204], ["O", 0.5092, 0.33, 0.4131], ["O", 0.465, 0.6828, 0.5132], ["O", 0.5978, 0.9656, 0.3055], ["O", 0.0855, 0.6611, 0.6215], ["O", 0.9456, 0.7244, 0.4013], ["O", 0.339, 0.6197, 0.2918], ["Ta", 0.311, 0.7142, 0.4317], ["Ta", 0.2203, 0.2823, 0.1422], ["O", 0.0121, 0.01, 0.9387], ["O", 0.1863, 0.072, 0.6095], ["Ta", 0.416, 0.1631, 0.8965], ["O", 0.0079, 0.6092, 0.123], ["O", 0.02, 0.4909, 0.3934], ["O", 0.7022, 0.9899, 0.7617], ["Ta", 0.715, 0.2897, 0.8447], ["Ta", 0.4268, 0.9923, 0.2973], ["Ta", 0.176, 0.1547, 0.4529], ["O", 0.5869, 0.8714, 0.0589], ["O", 0.4455, 0.1135, 0.739], ["O", 0.8513, 0.6454, 0.6479], ["O", 0.8208, 0.5176, 0.4814], ["O", 0.7425, 0.3989, 0.9677], ["O", 0.6886, 0.7269, 0.4119], ["O", 0.6018, 0.6747, 0.6911], ["Zn", 0.5666, 0.5986, 0.3955], ["Ta", 0.5985, 0.3112, 0.5631], ["O", 0.876, 0.9372, 0.3531], ["O", 0.7596, 0.2985, 0.5041], ["Ta", 0.0365, 0.879, 0.3313], ["O", 0.4576, 0.819, 0.8449], ["O", 0.7021, 0.6372, 0.0217], ["Ta", 0.4995, 0.3111, 0.2528], ["O", 0.777, 0.7996, 0.2058], ["O", 0.2332, 0.0655, 0.8824], ["O", 0.9508, 0.0303, 0.7237], ["O", 0.6442, 0.3239, 0.1723], ["O", 0.7927, 0.5235, 0.2077], ["Ta", 0.719, 0.8879, 0.3827], ["O", 0.3105, 0.2646, 0.9929], ["O", 0.3345, 0.6535, 0.7586], ["O", 0.6953, 0.9587, 0.5291], ["O", 0.1943, 0.2405, 0.3043], ["Ta", 0.3981, 0.5653, 0.1363], ["Ta", 0.7268, 0.7924, 0.0529], ["Zn", 0.8181, 0.654, 0.3061], ["O", 0.8717, 0.3052, 0.772], ["O", 0.1597, 0.1283, 0.1096], ["O", 0.9892, 0.4374, 0.6083], ["O", 0.4263, 0.7161, 0.0821], ["Ta", 0.301, 0.4192, 0.6072], ["Ta", 0.1818, 0.7241, 0.735], ["O", 0.021, 0.2259, 0.4919], ["Ta", 0.1012, 0.5498, 0.0028], ["O", 0.2603, 0.5468, 0.0473], ["Ta", 0.4191, 0.8636, 0.0001], ["Ta", 0.4508, 0.7537, 0.6742], ["O", 0.3978, 0.8418, 0.368], ["Ta", 0.9133, 0.3489, 0.4507], ["Ta", 0.1414, 0.9868, 0.0307], ["O", 0.0914, 0.2206, 0.7786], ["Ta", 0.8383, 0.008, 0.8462], ["Ta", 0.7097, 0.5592, 0.6311], ["Ta", 0.6727, 0.4811, 0.1023], ["O", 0.25, 0.2895, 0.5283], ["O", 0.2881, 0.7884, 0.5987], ["O", 0.5536, 0.2505, 0.9086], ["O", 0.9091, 0.3193, 0.2941], ["Ta", 0.9689, 0.6035, 0.5185], ["O", 0.1131, 0.6653, 0.8831], ["O", 0.4517, 0.3695, 0.6535], ["Zn", 0.9651, 0.4624, 0.2193], ["O", 0.8267, 0.867, 0.9381], ["O", 0.6538, 0.2097, 0.6992], ["O", 0.1606, 0.7779, 0.3893], ["O", 0.3561, 0.3833, 0.1945], ["Ta", 0.5848, 0.0445, 0.6469], ["O", 0.0953, 0.0135, 0.3913], ["O", 0.1373, 0.8789, 0.7626], ["O", 0.4905, 0.9094, 0.6308], ["O", 0.5171, 0.492, 0.0338], ["O", 0.0705, 0.8994, 0.1681], ["O", 0.4632, 0.1572, 0.2294], ["O", 0.6093, 0.4879, 0.5199], ["O", 0.102, 0.3889, 0.1113], ["O", 0.192, 0.4344, 0.7343], ["O", 0.2504, 0.862, 0.9857], ["O", 0.3557, 0.9516, 0.1615], ["O", 0.5462, 0.5263, 0.2432], ["O", 0.7825, 0.148, 0.9166]]}, "run_times": ["r²SCAN and HSE06 on the channel's crystal in our DFT code (8 atoms): 8 s on 16 vCPUs (Intel Xeon).", "melt, quench and vibrations of the glass with PET-MAD, 6 runs (97 atoms): 1,126 to 2,137 s each on 4 vCPUs (AMD EPYC, Intel Xeon).", "r²SCAN relaxation of the glass in our DFT code, 6 runs (97 atoms): 200 to 840 s each on 16 vCPUs (Intel Xeon).", "levels of the glass in our DFT code, once with HSE06 and twice with dielectric-dependent PBE0, 6 runs (97 atoms): 305 to 624 s each on 16 vCPUs (Intel Xeon).", "melt and quench of the insulator on the channel with PET-MAD, 10 runs (277 atoms): 1,338 to 4,144 s each on 16 vCPUs (AMD EPYC).", "r²SCAN relaxation of the stack in our DFT code, 10 runs (373 atoms): 227 to 545 s each on 16 vCPUs (Intel Xeon)."]}